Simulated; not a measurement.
{"formula": "CsRbZrF6", "space_group": "P-31c", "property": "electric field gradients and quadrupole couplings", "method": {"name": "r²SCAN", "program": "dft", "known_error": "In our tests on 74 crystals, 83 quadrupole couplings of various elements lay typically 10% from the measured ones, and within 25% four times in five, though small ones can be far off."}, "notes": ["The gradients are for atoms at rest. Vzz is the tensor's principal value of largest size. A coupling is the size of eQVzz/h, for the isotope's tabulated quadrupole moment Q (Stone, IAEA, INDC(NDS)-0833, 2021).", "The remaining notes are on the crystal's structure and ground state.", "The gap of a halide in r²SCAN is typically 25 to 35% too narrow, by our tests."], "structure": {"cell": {"a": 6.77, "c": 10.513}, "sites": [["Cs", "2b", 0, 0, 0], ["Rb", "2c", "1/3", "2/3", 0.25], ["Zr", "2d", "2/3", "1/3", 0.25], ["F", "12i", 0.0837, 0.4211, 0.6431]], "relaxed_in": "r²SCAN", "starting_structure": "a calculated one from the Alexandria database"}, "values": {"sites": {"Cs": {"Vzz_1e21_V_per_m2": 6.36, "asymmetry": 0.0, "isotope": "133Cs", "quadrupole_coupling_size_MHz": 0.527, "highest_NQR_line_MHz": 0.113}, "Rb": {"Vzz_1e21_V_per_m2": 4.22, "asymmetry": 0.0, "Vzz_axis": "along c", "isotope": "87Rb", "quadrupole_coupling_size_MHz": 13.6, "highest_NQR_line_MHz": 6.81}, "Zr": {"Vzz_1e21_V_per_m2": 3.31, "asymmetry": 0.0, "isotope": "91Zr", "quadrupole_coupling_size_MHz": 14.1, "highest_NQR_line_MHz": 4.23}, "F": {"Vzz_1e21_V_per_m2": 2.06, "asymmetry": 0.1}}}, "ground_state": {"method": "r²SCAN", "program": "dft", "energy_above_hull_meV_per_atom": 43, "magnetic_order": "none"}, "run_times": {"this_property": ["r²SCAN single point with electric field gradients (18 atoms, 144 k-points): 22 s on 4 vCPUs (Intel Xeon)."]}}